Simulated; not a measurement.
{"formula": "NbVFe2Sb2", "space_group": "Pm", "property": "relaxed structure and formation energy", "method": {"name": "r²SCAN", "program": "dft", "known_error": "On magnetic metals in our tests, it missed measured formation enthalpies by 0.08 eV per atom and volumes by 2% on average. Its competing phases and elements may have used any of our builds. Put on one zero, their energies agreed within 0.13 meV per atom in nine of ten, but about one magnetic run in fifty ended in another state."}, "notes": ["A learned potential took the relaxation's first steps, and DFT finished it. No distortion of lower symmetry was looked for, except any that an order of spins or orbitals brings, so the crystal may be unstable against one.", "The values with spin–orbit coupling rest on a further run, with no atom moved and the spins started along c. All the others leave it out.", "The hull is built from a list of measured and predicted phases of these elements, in the same method. Most of those were relaxed by a learned potential and then loosely by DFT, which in a few left the potential's cell as it was.", "In our tests the cohesive energies of 22 transition metals missed by 0.4 eV per atom on average, and a compound carries its elements' errors in proportion.", "A label such as Nb1 counts that element's sites, in the structure's order.", "Our list of phases has no other structure of this formula, so none was compared.", "r²SCAN puts the magnetic metals Cr, Fe and Co too low in energy beside many of their compounds, so one that has been made can seem unstable, most of all where that element is among its competing phases. In our tests, the formation energies of CoSb, Co₂P, Zr₂Co, HfCo₂, FeGe, FeSi and Cr₃Si lay about 0.1 to 0.2 eV per atom above measured ones, but those of Pt's alloys with Cr or Fe (CrPt₃, FePt, FePt₃ and Fe₃Pt) lay about as far below.", "r²SCAN can give a metal moments that are too large, or that the real one lacks, and can choose the wrong order."], "caution": "Some of these results are doubtful; see the notes after them.", "values": {"formation_energy_eV_per_atom": -0.175, "energy_above_hull_meV_per_atom": 53, "cohesive_energy_eV_per_atom": 4.43, "band_gap_eV": 0.0, "states_at_fermi_level_per_eV_per_atom": 0.011, "unenhanced_sommerfeld_coefficient_mJ_per_K2_per_mol_of_atoms": 0.03, "density_g_per_cm3": 8.2, "volume_Å3_per_atom": 16.84, "magnetic_order": "ferrimagnetic", "kind_of_order_is_decided_in_this_method": false, "net_moment_μB_per_formula_unit": 0.0, "formation_energy_with_spin_orbit_eV_per_atom": -0.173, "band_gap_with_spin_orbit_eV": 0.0, "states_at_fermi_level_with_spin_orbit_per_eV_per_atom": 0.011, "dimensions_of_bonding": 3, "is_polar": true, "nearest_neighbours_Å": {"Fe–Sb": 2.48, "V–Fe": 2.49, "Nb–Fe": 2.55}, "neighbours": {"Nb1, Nb2, Nb3 and Nb4": "4 Fe at 2.55 to 2.58 Å and 6 Sb at 2.93 to 2.97 Å", "V1, V2, V3 and V4": "4 Fe at 2.49 to 2.55 Å and 6 Sb at 2.90 to 2.94 Å", "Fe1, Fe6 and Fe8": "1 V at 2.49 to 2.51 Å, 4 Sb at 2.54 to 2.60 Å and 3 Nb at 2.55 to 2.56 Å", "Fe2, Fe4 and Fe5": "4 Sb at 2.52 to 2.58 Å, 2 V at 2.51 to 2.53 Å and 2 Nb at 2.55 to 2.57 Å", "Fe3": "4 Sb (1 at 2.48, 1 at 2.52 and 2 at 2.54 Å), 3 V (1 at 2.52 and 2 at 2.55 Å) and 1 Nb at 2.58 Å", "Fe7": "4 Sb (1 at 2.51 and 3 at 2.52 Å) and 4 V (1 at 2.53 and 3 at 2.55 Å)", "Sb1 and Sb6": "4 Fe at 2.52 to 2.58 Å, 2 Nb at 2.93 to 2.95 Å and 4 V at 2.92 to 2.94 Å", "Sb2 and Sb7": "4 Fe at 2.52 to 2.60 Å, 2 V at 2.92 to 2.94 Å and 4 Nb at 2.93 to 2.96 Å", "Sb3": "4 Fe (2 at 2.52 and 2 at 2.54 Å), 5 V (1 at 2.91 and 4 at 2.94 Å) and 1 Nb at 2.96 Å", "Sb4 and Sb8": "4 Fe at 2.48 to 2.56 Å, 3 V at 2.90 to 2.91 Å and 3 Nb at 2.95 Å", "Sb5": "4 Fe (2 at 2.55, 1 at 2.58 and 1 at 2.59 Å), 1 V at 2.92 Å and 5 Nb (4 at 2.94 and 1 at 2.97 Å)"}, "lowest_mixture_of_other_formulas": [{"formula": "VFe3", "space_group": "Immm", "share_of_atoms": 0.333, "formation_energy_eV_per_atom": -0.115, "structure_is_from": "our own calculations"}, {"formula": "NbSb2", "space_group": "C2/m", "share_of_atoms": 0.25, "formation_energy_eV_per_atom": -0.319, "structure_is_from": "the Materials Project"}, {"formula": "NbFeSb", "space_group": "F-43m", "share_of_atoms": 0.25, "formation_energy_eV_per_atom": -0.256, "structure_is_from": "the Materials Project"}, {"formula": "VSb", "space_group": "Cmcm", "share_of_atoms": 0.167, "formation_energy_eV_per_atom": -0.275, "structure_is_from": "the Materials Project"}], "energy_above_that_mixture_meV_per_atom": 53}, "structure": {"cell": {"a": 8.298, "b": 4.152, "c": 12.445, "beta": 109.44}, "sites": [["Nb", "1a", 0, 0, 0], ["Nb", "1a", 0.2499, 0, 0.4994], ["Nb", "1a", 0.5014, 0, 0.0008], ["Nb", "1b", 0.1251, 0.5, 0.749], ["V", "1a", 0.7513, 0, 0.501], ["V", "1b", 0.3755, 0.5, 0.2513], ["V", "1b", 0.6275, 0.5, 0.7514], ["V", "1b", 0.8759, 0.5, 0.2503], ["Fe", "1a", 0.0593, 0, 0.6229], ["Fe", "1a", 0.3148, 0, 0.1278], ["Fe", "1a", 0.5667, 0, 0.6257], ["Fe", "1a", 0.8141, 0, 0.1284], ["Fe", "1b", 0.1878, 0.5, 0.3728], ["Fe", "1b", 0.4409, 0.5, 0.874], ["Fe", "1b", 0.687, 0.5, 0.3753], ["Fe", "1b", 0.9341, 0.5, 0.8739], ["Sb", "1a", 0.1257, 0, 0.2501], ["Sb", "1a", 0.3794, 0, 0.7493], ["Sb", "1a", 0.6263, 0, 0.2529], ["Sb", "1a", 0.8719, 0, 0.7485], ["Sb", "1b", 0.2517, 0.5, 0.0021], ["Sb", "1b", 0.5039, 0.5, 0.5009], ["Sb", "1b", 0.7511, 0.5, 0.0017], ["Sb", "1b", 0.9958, 0.5, 0.4972]], "relaxed_in": "r²SCAN", "before_relaxation": {"source": "a calculated one from the Open Quantum Materials Database", "space_group": "Pm", "cell": {"a": 8.295, "b": 4.153, "c": 12.445, "beta": 109.46}, "sites": [["Nb", "1a", 0, 0, 0], ["Nb", "1a", 0.2501, 0, 0.4984], ["Nb", "1a", 0.5019, 0, 0.0014], ["Nb", "1b", 0.1243, 0.5, 0.7482], ["V", "1a", 0.7505, 0, 0.5003], ["V", "1b", 0.3767, 0.5, 0.2518], ["V", "1b", 0.6268, 0.5, 0.7504], ["V", "1b", 0.8756, 0.5, 0.2502], ["Fe", "1a", 0.0565, 0, 0.6213], ["Fe", "1a", 0.3161, 0, 0.129], ["Fe", "1a", 0.5665, 0, 0.6244], ["Fe", "1a", 0.8144, 0, 0.1296], ["Fe", "1b", 0.1877, 0.5, 0.3715], ["Fe", "1b", 0.4418, 0.5, 0.8731], ["Fe", "1b", 0.6863, 0.5, 0.3747], ["Fe", "1b", 0.9325, 0.5, 0.8732], ["Sb", "1a", 0.1258, 0, 0.2498], ["Sb", "1a", 0.3798, 0, 0.7483], ["Sb", "1a", 0.6274, 0, 0.2545], ["Sb", "1a", 0.87, 0, 0.7474], ["Sb", "1b", 0.2522, 0.5, 0.0028], ["Sb", "1b", 0.5052, 0.5, 0.5001], ["Sb", "1b", 0.7516, 0.5, 0.0025], ["Sb", "1b", 0.9936, 0.5, 0.4951]]}}, "notes_on_the_results": {"notes": ["The states at the Fermi level are averaged over about 0.1 eV. The mesh of k-points doesn't resolve so few, so they and the Sommerfeld coefficient are only rough.", "Another order lies about as low in the rougher runs, and the net moment is small, so the kind of order isn't decided.", "The formation energy is relative to bcc Nb, bcc V, ferromagnetic bcc Fe and rhombohedral Sb.", "Any gap is under 0.05 eV, as the valence and conduction bands touch or nearly do. They are at most 0.03 eV apart.", "With spin–orbit coupling any gap is at most 0.03 eV.", "Its bands, in r²SCAN, touch or overlap only slightly, and that functional can close a real gap."]}, "run_times": {"relaxation_and_ground_state": ["The learned potential PET-OMat, first guess at the structure, which DFT may not use (24 atoms): 14 s on 4 vCPUs (AMD EPYC).", "r²SCAN single point (24 atoms, 24 k-points, spin-polarised): 5.8 min on 4 vCPUs (AMD EPYC).", "r²SCAN single point, 11 runs (spin-polarised, light settings): from 4.5 min (24 atoms, 120 k-points) to 24 min (48 atoms, 60 k-points) on 32 vCPUs, summing to 1.9 h.", "r²SCAN single point, 37 runs (spin-polarised, light settings): from 2.5 min (24 atoms, 120 k-points) to 11 min (48 atoms, 60 k-points) on 16 vCPUs, summing to 3.9 h.", "r²SCAN relaxation, 4 runs (24 atoms): from 53 s (120 k-points, 5 steps) to 3.3 min (100 k-points, spin-polarised, 8 steps) on 16 vCPUs (AMD EPYC), summing to 7.4 min.", "r²SCAN single point, 19 runs: from 21 s (24 atoms, 120 k-points, light settings) to 5.3 min (48 atoms, 120 k-points, spin-polarised) on 16 vCPUs (AMD EPYC), summing to 33 min.", "r²SCAN single point, with its SCF unconverged, 9 runs (spin-polarised, light settings): from 7.6 min (24 atoms, 120 k-points) to 24 min (48 atoms, 60 k-points) on 16 vCPUs, summing to 2.0 h.", "r²SCAN relaxation, with its SCF unconverged (24 atoms, 100 k-points, spin-polarised, 1 step): 11 min on 16 vCPUs (AMD EPYC).", "r²SCAN relaxation (24 atoms, 100 k-points, spin-polarised, 9 steps): 54 min on 32 vCPUs (AMD EPYC).", "r²SCAN single point with band energies, 3 runs (24 atoms, 240 k-points, spin-polarised): from 2.4 min (bands at 8 k-points) to 5.0 min (bands at 190 k-points) on 16 vCPUs (AMD EPYC), summing to 10 min.", "r²SCAN single point with density of states (24 atoms, 48 k-points, 384-point k-mesh for the density of states, spin-polarised): 4.7 min on 16 vCPUs (AMD EPYC).", "r²SCAN+SOC single point with density of states (24 atoms, 48 k-points, 384-point k-mesh for the density of states): 46 min on 16 vCPUs (AMD EPYC).", "r²SCAN+SOC single point with band energies (24 atoms, 48 k-points, bands at 16 k-points): 3.1 min on 16 vCPUs (AMD EPYC).", "Together these used 217 vCPU-hours."]}}